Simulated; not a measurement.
{"step": "Mo(PF3)6* → Mo(PF3)5* + PF3*", "covered_by": "H*, 4 in the cell, or 2.4 a nm²", "face": "tetragonal MoSi₂(112)", "about": "Part of a network of reactions for the thermal atomic layer deposition of MoSi2 on itself. The slab was cut from the crystal at rev-vdW-DF2's lattice (a = 3.215, c = 7.867 Å), and is 8.3 Å thick, with its lowest 57% of atoms held and Si outermost. In rev-vdW-DF2 it had the lowest surface energy of 19 endings of 9 low-index faces that aren't polar, each in its smallest cell, at chemical potentials midway between those of the film's equilibria with its two neighbouring solids. In rev-vdW-DF2's tests of this slab with Cl, CO and an adatom, a finer k-mesh than the energies' moved an energy of adsorption by up to 0.02 eV (1.8%), a wider cell (where the site was the same) by 0.03 eV (2.3%), and more held layers by 0.09 eV (7.4%), where the percentages are of those energies' mean size. Its outer atoms shift off their symmetric places, in patterns that lie within 0.02 eV a cell of one another. The film is taken to be this form of the crystal, though it may grow in another, or be amorphous.", "method": "Plane-wave PAW DFT in our DFT code. rev-vdW-DF2 made the structures and vibrations, from starts that learned potentials proposed, and r²SCAN+rVV10, optB88-vdW and RPBE are single points on those structures. optB88-vdW is close kin to rev-vdW-DF2, so their agreement shows little. RPBE has no dispersion, so it binds large fragments too weakly, to the slab and to each other. A star marks what is adsorbed. Energies are electronic, with no zero-point energy unless they say so. PET-MAD ran with D3 dispersion. The slab is Mo32Si80, with its lowest 64 atoms held, in a cell of 1.65 nm² by 30 Å, with a dipole correction. Its k-mesh is 2×2 shifted for structures and 2×2 shifted for energies, which are extrapolated from a Gaussian smearing of 0.2 eV. Each energy had a search for lower electronic states. rev-vdW-DF2's also tested for a magnet, and the other methods have spin only where it found one. In a bond or a structure the slab's atoms are marked (s) and the layer's (l), and z is from the slab's highest atom under the layer alone. Atoms count as bonded within 1.22 times the sum of their covalent radii plus 0.1 Å, and hollows of different stacking aren't told apart. Wavenumbers are with the slab held still, so by the reduced mass the stretch of a bond to one of its atoms is too low, by up to about half where that atom is much the lighter. The layer is held still too, so the stretch of a heavy atom's bond to one of its light atoms can be several times too low. The layer's copies are spectators, and whatever the equation names is added to them. Every structure has that same count, which stay whole on the slab but are arranged anew, and its energy is taken against the layer alone, as its own search arranged it, which needn't be the lowest way. What is added can squeeze the spectators into the rest of a small cell, which can cost more than on a wide face at this coverage. Only a metal atom that is added, bare or in a complex, may bond to spectators, and not if one of its ligands is their like. Any other bond to one counts as another species, and so as another step. Whether such a layer would form, or last at a process's temperature, isn't tested here. Each reactant and product is at its lowest found, in a cell of its own with the whole layer. But Mo(PF3)6* was sought by landing the free molecule, so a lower form may lie behind a barrier. A path may pass through such a form, and the values still count from the given one.", "the_layer_alone_in_rev-vdW-DF2": {"copies_by_their_bonds": {"H to 1 Si": 4}}, "search": "The learned potential PET-MAD began 18 scans and 40 guesses with the bonds half made, tried tops in 112 further arrangements of the spectators, and refined the lowest. DFT tried 4 of its lowest paths, and a lower one may exist. Moves between sites, of the spectators too, are taken to be faster than the step.", "known_errors": ["Against 15 barriers of small molecules on Ru, Rh, Ir and NiAl, derived from measurements (three are those of functionals that match molecular beams, one of them RPBE), the mean absolute error was 0.41 eV (46% of the mean size) in rev-vdW-DF2, 0.50 (55%) in r²SCAN+rVV10, 0.35 (39%) in optB88-vdW and 0.16 (18%) in RPBE. On average rev-vdW-DF2 put the 7 from the gas 0.56 eV (77%) too low, the 5 splittings on the surface 0.29 eV (31%) too low and the 3 recombinations 0.28 eV (22%) too high. In rev-vdW-DF2, 29 differences between them of over 0.2 eV (0.87 on average) were 58% off, and 86% had the right sign. So rev-vdW-DF2 missed our pass mark (0.2 eV and 25%, with differences under 50% off and 85% right in sign). RPBE met it. Trends between faces are barely tested. No measured case had a halogen, a precursor or a large ligand, or was on Mo or a silicide.", "In all 26 whole reactions that were checked against tabulated enthalpies (of metal halides, carbonyls and RuO₄), all four methods put the way from the gaseous precursor to the film too far uphill, by a mean 1.6 to 1.9 eV a molecule (47% to 57% of the mean size). Their spread doesn't show this error, and how it's shared among the steps is unknown.", "That check is of clean faces. Among spectators only two values were checked, water's binding among O on Ru and CO's barrier to burning among O on Rh (with 0.44 of a layer, against the measured 0.5), and the mean absolute error was 0.18 eV (20% of the mean size) in rev-vdW-DF2, 0.33 (37%) in r²SCAN+rVV10, 0.18 (21%) in optB88-vdW and 0.27 (30%) in RPBE. These are too few for a pass.", "A lower arrangement may exist. A fragment that is no step's reactant has seldom had such a start.", "Of 161 random states and tops on covered faces, a search twice as long from another seed found one lower by over 0.1 eV for 29 (18%), by 1.12 eV at most, and only a higher one for 25. It found one for 1 of the 2 that had none.", "In 14 random cases with no spin in the narrower cells, VASP's r²SCAN+rVV10 gave the saddles' heights over their two ends within 0.008 eV of this program's on average (1.0% of their mean size), and 0.04 eV at worst."], "outcome": "The top is a saddle that was converged on DFT's forces, with a negative curvature along its mode. DFT relaxations from its two sides gave the structures before and after it. Those could stop at 0.05 eV/Å, so either may be a shelf and no true minimum.", "top_above_the_reactants_eV": {"covered": {"rev-vdW-DF2": 1.28, "r²SCAN+rVV10": 1.4, "optB88-vdW": 1.2, "RPBE": 1.49, "range": "0.29 eV, 22% of their mean size (0.20 eV without RPBE)"}, "clean": {"rev-vdW-DF2": 1.35, "r²SCAN+rVV10": 1.48, "optB88-vdW": 1.25, "RPBE": 1.63}}, "top_above_the_free_molecule_eV": {"covered": {"rev-vdW-DF2": 0.73, "r²SCAN+rVV10": 0.72, "optB88-vdW": 0.42, "RPBE": 1.87, "range": "1.45 eV, 155% of their mean size (0.31 eV without RPBE)", "signs": "agree"}, "clean": {"rev-vdW-DF2": 0.83, "r²SCAN+rVV10": 0.84, "optB88-vdW": 0.51, "RPBE": 1.97}}, "rise_of_the_top_from_the_clean_face_eV": {"rev-vdW-DF2": -0.1, "r²SCAN+rVV10": -0.11, "optB88-vdW": -0.09, "RPBE": -0.09, "range": "0.02 eV, of values near zero (0.02 eV without RPBE)", "signs": "agree"}, "rates": {"about": "By transition-state theory, at kT/h over the highest in free energy of the top and the two sides, with no tunnelling, diffusion or count of equivalent paths. Where two fragments meet, a constant is per site, and is to be multiplied by both coverages. The adsorbate's atoms vibrate harmonically on a rigid slab, with imaginary modes and those under 50 cm⁻¹ raised to that, which understates the entropy of what is loosely bound. They leave out the layer's own vibrations and the entropy of its arrangements. The products apart have no energy here, so no rise to them is counted.", "°C": [200, 300, 400], "forward": {"rev-vdW-DF2_zero_point_change_to_the_top_eV": -0.05, "rev-vdW-DF2_prefactor_over_the_top_at_300_°C_per_s": "1.4e+13", "log10_rate_constant_per_s": {"rev-vdW-DF2": [0.0, 2.3, 4.0], "r²SCAN+rVV10": [-1.4, 1.2, 3.0], "optB88-vdW": [0.8, 3.0, 4.5], "RPBE": [-2.3, 0.5, 2.4], "range": [3.1, 2.5, 2.1], "range_without_RPBE": [2.2, 1.8, 1.5]}}, "from_the_gas": {"about": "Of an ideal gas that is trapped at every collision, and then either leaves or takes this step, on 15 sites a nm². It assumes a free way to where the path begins, which may be a ready hole in the layer, so the real chance may be orders of magnitude lower.", "collisions_per_site_and_s_at_10_Pa": [3200.0, 2900.0, 2700.0], "log10_chance_per_collision_if_the_way_in_is_free": {"rev-vdW-DF2": [-12.8, -11.3, -10.1], "r²SCAN+rVV10": [-12.7, -11.2, -10.1], "optB88-vdW": [-9.5, -8.5, -7.8], "RPBE": [-25.0, -21.3, -18.7], "range": [15.5, 12.8, 10.9], "range_without_RPBE": [3.3, 2.8, 2.3]}}}, "in_rev-vdW-DF2": {"apart": {"Mo(PF3)6*": "it lies clear of the slab"}, "along_the_path": {"before": {"eV_against_the_top_on_the_structures_mesh": -1.28, "parting_Mo1–P7_Å": 2.38, "bonded": "it lies clear of the slab"}, "top": {"eV_against_the_top_on_the_structures_mesh": 0.0, "parting_Mo1–P7_Å": 3.61, "bonded": "no bond to the slab"}, "after": {"eV_against_the_top_on_the_structures_mesh": -0.98, "parting_Mo1–P7_Å": 5.68, "bonded": "P to 1 Si; Mo to a spectator's H"}}, "at_the_top": {"bonds_to_the_slab_Å": "none, and the nearest contact is 2.96 Å", "own_bonds_Å": {"Mo1–P3": 2.25, "F2–P3": 1.59, "P3–F4": 1.58, "P3–F5": 1.58, "F6–P7": 1.6, "P7–F8": 1.59, "P7–F9": 1.59, "Mo1–P11": 2.37, "F10–P11": 1.59, "P11–F12": 1.57, "P11–F13": 1.58, "Mo1–P15": 2.35, "F14–P15": 1.58, "P15–F16": 1.59, "P15–F17": 1.59, "Mo1–P19": 2.37, "F18–P19": 1.57, "P19–F20": 1.58, "P19–F21": 1.59, "Mo1–P23": 2.36, "F22–P23": 1.58, "P23–F24": 1.58, "P23–F25": 1.59}, "bader_charge_e": -0.2, "bader_charges_e": {"Mo1": 0.63, "F2": -0.79, "P3": 2.21, "F4": -0.79, "F5": -0.79, "F6": -0.8, "P7": 2.35, "F8": -0.81, "F9": -0.79, "F10": -0.79, "P11": 2.23, "F12": -0.79, "F13": -0.79, "F14": -0.79, "P15": 2.22, "F16": -0.81, "F17": -0.81, "F18": -0.79, "P19": 2.23, "F20": -0.79, "F21": -0.8, "F22": -0.81, "P23": 2.23, "F24": -0.79, "F25": -0.81}, "work_function_eV": {"the_layer_alone": 4.72, "with_it": 5.21}, "wavenumbers_cm-1": "38i 9 14 15 21 25 30 32 37 42 46 49 56 62 63 70 72 75 83 86 90 93 99 106 168 172 173 190 196 198 199 207 211 218 221 224 307 310 315 318 336 342 346 348 357 361 364 370 388 390 401 448 465 470 480 489 512 760 764 769 783 786 790 797 800 803 807 809 815 823 827 833 850 856 896", "to_the_nearest_spectators_Å": ["Mo1–H(l) 2.76", "F8–H(l) 2.79", "F17–H(l) 3.57"], "structure_Å": "Mo1 0.00 0.00 4.31; F2 -1.51 -2.58 5.77; P3 -0.73 -1.22 6.05; F4 0.28 -1.82 7.12; F5 -1.77 -0.62 7.09; F6 3.25 3.23 2.72; P7 1.72 2.91 3.05; F8 1.06 4.14 2.29; F9 1.73 3.56 4.51; F10 3.27 1.05 4.79; P11 2.04 0.31 5.47; F12 2.06 1.08 6.84; F13 2.83 -0.97 5.94; F14 -3.38 -0.39 4.23; P15 -2.09 -0.41 3.32; F16 -2.40 -1.80 2.62; F17 -2.66 0.53 2.17; F18 -0.38 2.67 6.48; P19 -0.99 1.95 5.22; F20 -2.48 1.89 5.72; F21 -1.15 3.23 4.29; F22 0.26 -2.82 2.30; P23 0.99 -1.94 3.40; F24 1.40 -3.12 4.36; F25 2.39 -1.80 2.65; H(l) 0.24 0.20 1.57; H(l) 0.21 6.67 1.51; H(l) -6.15 0.17 1.52"}}, "notes": ["In RPBE the reactant lies above the free molecule at this structure, so barriers and rates from that state mean little there."], "run_times": ["a search for a fragment's layers with the learned potential PET-MAD (151 atoms): 2,622 s on 16 vCPUs (AMD EPYC).", "anneals by molecular dynamics, and relaxations with a learned potential, and not DFT (116 atoms): 70 s on one shared H100.", "relaxations with a learned potential, and not DFT (116 atoms): 2 s on one shared H100.", "rev-vdW-DF2 relaxation of a slab in our DFT code, 4 runs (116 atoms): 95 to 226 s each on 16 vCPUs (Intel Xeon).", "rev-vdW-DF2 single point on a slab in our DFT code, with a search for lower electronic states, 4 runs (116 to 141 atoms): 33 to 273 s each on 16 vCPUs (AMD EPYC, Intel Xeon).", "a search for a fragment's poses with the learned potential PET-MAD (137 atoms): 2,255 s on 16 vCPUs (AMD EPYC).", "a search for a step's saddles with the learned potential PET-MAD, 2 runs (137 to 141 atoms): 2,475 to 2,816 s each on 16 vCPUs (AMD EPYC).", "a search for a fragment's poses among spectators with the learned potential PET-MAD (141 atoms): 647 s on 16 vCPUs (Intel Xeon).", "rev-vdW-DF2 search for a saddle and its ends in our DFT code, with the learned potential PET-MAD choosing the steps (141 atoms): 7,058 s on 16 vCPUs (Intel Xeon).", "r²SCAN+rVV10 single point on a slab in our DFT code, with a search for lower electronic states, 2 runs (116 to 141 atoms): 97 to 153 s each on 16 vCPUs (AMD EPYC).", "optB88-vdW single point on a slab in our DFT code, with a search for lower electronic states, 2 runs (116 to 141 atoms): 36 to 132 s each on 16 vCPUs (AMD EPYC, Intel Xeon).", "RPBE single point on a slab in our DFT code, with a search for lower electronic states, 2 runs (116 to 141 atoms): 33 to 36 s each on 16 vCPUs (AMD EPYC).", "rev-vdW-DF2 force constants of an adsorbate by finite differences in our DFT code, 5 runs (141 atoms): 693 to 1,429 s each on 16 vCPUs (AMD EPYC, Intel Xeon)."]}